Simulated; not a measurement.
{"formula": "LaNi6Cu6", "space_group": "Immm", "property": "Bader charges", "method": {"name": "r²SCAN, with Bader's analysis of the density", "program": "our DFT code", "known_error": "In our tests on over 100 crystals, our DFT code's and VASP's mean charges of an element differed by 0.01 e in the median, and by about 0.3 e at most, in perchlorates, where our DFT code's match a calculation with all the electrons."}, "notes": ["Sites are numbered by element in the order of the structure's list, and are given only where an element's atoms differ by 0.05 e or more.", "A Bader charge is not an oxidation state: in a salt it's usually smaller, and in an alloy it also counts how the atoms share the space.", "Our own script averages the atoms' charges, and gives any maximum of the density on a bond between two like atoms of a non-metal or metalloid to those atoms.", "Electrons between the atoms, as in an electride, count as an atom's unless the density has a maximum there."], "structure": {"cell": {"a": 4.714, "b": 8.341, "c": 8.348}, "sites": [["La", "2a", 0, 0, 0], ["Ni", "4h", 0, 0.2683, 0.5], ["Ni", "8k", 0.25, 0.25, 0.25], ["Cu", "4g", 0, 0.354, 0], ["Cu", "4i", 0, 0, 0.3573], ["Cu", "4j", 0.5, 0, 0.2299]], "relaxed_in": "r²SCAN", "starting_structure": "a calculated one from the Alexandria database"}, "values": {"mean_charges_e": {"La": 1.51, "Ni": -0.23, "Cu": -0.02}, "charges_of_unlike_sites_e": {"Cu1": 0.04, "Cu2": 0.03, "Cu3": -0.12}, "mean_basin_volumes_Å3": {"La": 18.8, "Ni": 12.1, "Cu": 12.1}}, "ground_state": {"method": "r²SCAN", "program": "our DFT code", "energy_above_hull_meV_per_atom": 48, "magnetic_order": "none"}, "run_times": {"this_property": ["Our DFT code, r²SCAN single point with Bader charges (13 atoms, 540 k-points): 32 s on 16 vCPUs (Intel Xeon)."]}}